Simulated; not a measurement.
{"formula": "V4Mo3Rh", "space_group": "Pmmm", "property": "optical response and colour of a metal", "method": {"name": "r²SCAN", "program": "dft", "known_error": "In our tests on 21 metals, its reflectance near 633 nm missed the measured one by 4 percentage points in the median, but by 19 to 28 in copper, TiN and AuAl₂, and in an earlier test by 38 in VN."}, "notes": ["The spectrum is that of independent particles, without local fields or spin–orbit coupling. The free electrons' damping isn't calculated, but taken as 0.1 eV. The transitions between bands are smeared by 0.1 eV, and their lifetimes, which would smooth peaks and dips, are left out.", "A reflectance is a flat surface's at normal incidence, and the colour is that of its mirror reflection in daylight. They and ε are means over polarisations. The film is free-standing and has that mean ε, and the sunlight is AM1.5G. The sphere is far smaller than the wavelength, and a value for a range is a mean over photon energy. The dip is the lowest clear local minimum from 390 to 750 nm, and its place is only rough.", "The lowest plasmon is taken as the first energy at which ε₁ rises through zero with an ε₂ under 2, or under 5 if that zero is sharp. The strongest peak of energy loss can lie far higher. Over 8 eV ε₁ often grazes zero, so the plasmon can be many eV wide, and another zero could have counted. Its energy hasn't been tested against measurement."], "structure": {"cell": {"a": 3.037, "b": 4.321, "c": 8.586}, "sites": [["V", "1a", 0, 0, 0], ["V", "1c", 0, 0, 0.5], ["V", "2r", 0, 0.5, 0.2476], ["Mo", "1f", 0.5, 0.5, 0], ["Mo", "2s", 0.5, 0, 0.2557], ["Rh", "1h", 0.5, 0.5, 0.5]], "relaxed_in": "r²SCAN", "starting_structure": "a calculated one from the Alexandria database"}, "values": {"unscreened_plasma_energy_of_free_electrons_eV": 4.93, "least_unscreened_plasma_energy_over_polarisations_eV": 4.72, "polarisation_of_plasmon_and_onset": "none, as they are those of the mean ε", "lowest_plasmon_eV": 11.05, "interband_onset_eV": null, "reflectance_percent": {"450 nm": 58, "550 nm": 61, "633 nm": 66, "650 nm": 66}, "permittivity_at_633_nm": {"ε1": -8.6, "ε2": 32}, "dip_in_reflectance": {"wavelength_nm": 400, "reflectance_percent": 58}, "interband_ε2": {"0.5 eV": 95, "0.75 eV": 82, "1 eV": 81, "1.25 eV": 57, "1.5 eV": 44, "2 eV": 30, "3 eV": 24, "5 eV": 13}, "plasmonic_quality_−ε1/ε2_at_633_nm": 0.27, "colour_CIELAB": {"L*": 83, "a*": 3, "b*": 3, "C*": 4}, "sunlight_absorbed_by_an_opaque_piece_percent": 32, "daylight_through_a_10_nm_film_percent": 16, "width_of_hyperbolic_range_eV": 0.0, "absorption_of_a_small_sphere_in_water_um2_per_um3": {"400 to 700 nm": 9.8, "700 to 1350 nm": 2.8}, "mean_interband_ε2_from_800_to_2500_nm": 71}, "ground_state": {"method": "r²SCAN", "program": "dft", "energy_above_hull_meV_per_atom": 14, "magnetic_order": "none"}, "notes_on_the_results": {"notes": ["The free electrons' plasma energy is 4.93 eV (5.1 along a, 4.9 along b and 4.7 along c). The mean ε₁ first rises through zero at 0.76 eV, but with an ε₂ of 88 that is too damped to count as a plasmon. The lowest zero that is sharp, or has little loss, is the plasmon at 11.05 eV.", "The mean ε₂ of the transitions between bands is already over 1 at 0.3 eV, the lowest energy that is looked at, so no onset is given. A clear window, in which it stays under 1 just above the plasmon, is looked for only where the plasmon lies under 5 eV.", "At 633 nm, depending on the polarisation, it reflects 70% along a, 62% along b and 65% along c, a contrast of 9 points by the unrounded values.", "The absorption of a small sphere of it in water has no strong, clear peak between 0.5 and 5 eV, but rises to 31 μm² per μm³ by 5 eV. The sphere's plasmon needs ε₁ near −3.5 and a small ε₂.", "From 2.32 eV to 3.20 eV, ε₁ is negative for one polarisation and positive for another, and that is the widest of several such stretches. But to count as hyperbolic it has to be larger in size than ε₂ in both, and no such range is 0.05 eV wide. Within that stretch it comes nearest at 2.48 eV, where ε is −4.8 + 24i along a, 1.1 + 25i along b and 2.4 + 26i along c."]}, "run_times": {"this_property": ["r²SCAN single point with independent-particle optics (8 atoms, 512 k-points, 133 bands, k·p interpolation between the k-points): 2.4 min on 4 vCPUs (AMD EPYC)."]}}